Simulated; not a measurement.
{"series": "IrO3*, on the clean faces of conductors", "what_changes": "the face", "about": "These values are gathered from the members' own records, and the series may have further members that aren't given here. A pair of members is compared in the methods that have both. The methods disagree on it if two put it in opposite orders, each by more than any stated margin, and it's otherwise too close to tell if one is within that margin. Signs are counted likewise. A percentage is null where the mean size is within the margin. Agreement between methods doesn't show that they're right.", "quantities": [{"quantity": "the energy of IrO3(g) → IrO3*, in eV", "methods_and_checks": ["Plane-wave PAW DFT. rev-vdW-DF2 made the structures and vibrations, from starts that learned potentials proposed, and r²SCAN+rVV10, optB88-vdW and RPBE are single points on those structures. optB88-vdW is close kin to rev-vdW-DF2, so their agreement shows little, and RPBE has no dispersion, so it binds large fragments too weakly. A star marks what is adsorbed. Each fragment is alone in its cell on a clean face, where a film that grows is crowded and rough. Energies are electronic, with no zero-point energy unless they say so. Against 9 binding energies of H, O and small molecules on Ru, Rh and Ir, derived from measurements, the mean absolute error was 0.33 eV (29% of the mean size) in rev-vdW-DF2, 0.49 (43%) in r²SCAN+rVV10, 0.33 (29%) in optB88-vdW and 0.29 (25%) in RPBE. In rev-vdW-DF2, all of them were too strong. RPBE's error is mostly that of NH₃ and two alkanes, which it binds too weakly or not at all. In rev-vdW-DF2, 7 differences between them of over 0.2 eV (0.61 on average) were 25% off, and 100% had the right sign. So rev-vdW-DF2 missed our pass mark (0.2 eV and 25%, with differences under 50% off and 85% right in sign). Trends between faces are barely tested. No measured case had a halogen, a precursor or a large ligand, or was on Mo or a compound. In all 26 whole reactions that were checked against tabulated enthalpies (of metal halides, carbonyls and RuO₄), all four methods put the way from the gaseous precursor to the film too far uphill, by a mean 1.6 to 1.9 eV a molecule (47% to 57% of the mean size). Their spread doesn't show this error, and how it's shared among the steps is unknown."], "members": [{"member": "Ir(100)", "note": "In DFT 1 of its 5 starts didn't stay whole, and the lowest of those became IrO2* + O*, so this minimum may be a high and short-lived one, whose energy is no guide to how strongly the face binds it.", "rev-vdW-DF2": -3.94, "r²SCAN+rVV10": -4.4, "optB88-vdW": -3.9, "RPBE": -2.46}, {"member": "Ir(111)", "rev-vdW-DF2": -3.17, "r²SCAN+rVV10": -3.6, "optB88-vdW": -3.13, "RPBE": -1.93}, {"member": "Ir(211)", "rev-vdW-DF2": -4.52, "r²SCAN+rVV10": -5.1, "optB88-vdW": -4.38, "RPBE": -2.98}], "agreement": {"margin": 0.05, "all methods but RPBE": {"on_each_member's_sign": {"agree": 3, "disagree": 0}, "on_each_pair's_order": {"agree": 3, "disagree": 0}}, "all methods": {"on_each_member's_sign": {"agree": 3, "disagree": 0}, "on_each_pair's_order": {"agree": 3, "disagree": 0}}, "r²SCAN+rVV10 against rev-vdW-DF2": {"on_each_member's_sign": {"agree": 3, "disagree": 0}, "on_each_pair's_order": {"agree": 3, "disagree": 0}, "mean_difference": -0.49, "mean_absolute_difference_as_percent_of_the_mean_size": 12.6, "mean_absolute_difference_in_changes_between_members_as_percent_of_their_mean_size": 11.1}, "optB88-vdW against rev-vdW-DF2": {"on_each_member's_sign": {"agree": 3, "disagree": 0}, "on_each_pair's_order": {"agree": 3, "disagree": 0}, "mean_difference": 0.0733, "mean_absolute_difference_as_percent_of_the_mean_size": 1.9, "mean_absolute_difference_in_changes_between_members_as_percent_of_their_mean_size": 7.4}, "RPBE against rev-vdW-DF2": {"on_each_member's_sign": {"agree": 3, "disagree": 0}, "on_each_pair's_order": {"agree": 3, "disagree": 0}, "mean_difference": 1.42, "mean_absolute_difference_as_percent_of_the_mean_size": 36.6, "mean_absolute_difference_in_changes_between_members_as_percent_of_their_mean_size": 22.2}}}]}